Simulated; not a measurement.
{"capacitor": "A film of tetragonal (P4mm) PbZr₀.₅Ti₀.₅O₃ (001), 17 cation planes thick, ending in PbO, at the polar bulk's lattice, between Ag(001) electrodes", "model": "It's a periodic stack at 0 K, which starts as one domain with abrupt, coherent interfaces, though the search may move their outermost anions. One slab of the electrode joins the film's top to the next image's bottom, which shorts the capacitor. The cell's area is 31.8 Å², each plane has 2 of the film's cations, and the electrodes are strained onto it. The alloy is one ordered arrangement, with the same composition in every layer, so its gap can differ from a random alloy's. All but three planes at each face of the film move sideways as one, so in its middle the octahedra can't tilt, nor the film polarise in its plane. Each electrode is centred on the fourfold axis of a simple perovskite's cell, and the stack is held to whatever symmetry it has.", "method": "Plane-wave PAW DFT in VASP 6.6.1 at 520 eV, with 3 irreducible k-points, Gaussian smearing of 0.15 eV and no spin. For each face the learned potential PET-MAD proposed structures, from the registries that keep a simple perovskite's fourfold axis, at one orientation of the electrode. Where it found several low ones, they were ranked by three DFT steps each, in a film of 9 cation planes whose middle was held as in the bulk. The whole stack's atoms and its third cell vector were then relaxed in r²SCAN+rVV10, with PET-MAD proposing the steps. Every other method is a single point on that structure. A barrier is the distance from the Fermi level to the film's band edge, extrapolated to its outermost cations along the straight line of the electrostatic potential at its middle's atoms, whose slope is the field. In a polar (001) fluorite that line is fitted with a tail from each face, which falls to 31% a plane, so its field is the one that the middle would have without the faces' distortions. r²SCAN+rVV10's edges are those of a crystal that repeats the film's middle, on a Γ-centred mesh and without spin–orbit coupling. Each other method's edges are those, moved by its difference from r²SCAN+rVV10 in the bulk. r²SCAN+rVV10, PBEsol, LDA and RPBE, whose gaps are too small, are each self-consistent in the whole stack, as is TASK, whose gap is wider. The values with HSE06's edges keep r²SCAN+rVV10's potential and Fermi level in the stack. HSE06's shift of the bulk's edges is calculated with the PAW file Pb_d, and everything else with Pb_d_GW. The polarisation is the Berry phase of the crystal that repeats the middle, and the displacement field adds the electrons' response to the film's field, by PBEsol's optical permittivity. A layer's offset is null where it lacks a fifth or more of the bulk's anions. A contact is a pair within 1.2 times the sum of its covalent radii, and isn't a bond where anions lie between two metals.", "known_errors": "These ideal interfaces miss our marks against measured ones, which are rough, oxidised and full of defects. Our 52 barriers with HSE06's edges are a mean of 0.6 eV (28%) off, counting three that we couldn't calculate as wholly wrong, and their changes between electrodes 0.47 eV (94%), with 71% of signs right. In GaN the Fermi level always came out too near the valence band, by up to 1.2 eV. In our own tests, HSE06 in the whole stack differed from its edges alone by a mean of 0.15 eV, and by up to 0.7 (25%). An electrode twice as thick moved two stacks' barriers by up to 0.07 eV (3%), and Quantum ESPRESSO matched VASP's PBEsol barriers to a mean of 0.01 eV (under 1%). The barriers' changes on switching also miss our mark. Eight are a mean of 0.7 eV (130%) from measured ones, which is worse than guessing no change. SrRuO₃'s screening length on BaTiO₃ is 2.1 and 3.4 times two measured ones. An electrode twice as thick moved two stacks' changes by 0.05 eV (14 and 10%). Faces of nearly the same energy can have very different barriers, and the search can miss a lower one. Between HfO₂, Hf₀.₅Zr₀.₅O₂ and ZrO₂ on one electrode, beyond the usual shift between those films, 30% of the barriers differed by over 0.25 eV (14% of their mean), and the worst by 2.5 eV, which can reverse the change on switching. So such a difference may come from the face that was found, and not from the film or electrode.", "numerical_checks": "The relaxation took 7 DFT points, and left a largest force of 0.020 eV/Å. A single point with spin ended with no moment over 0.05 µB. A finer k-mesh moves PBEsol's barriers by up to 0.027 eV (1.1% of its gap), and the voltage across the film from -0.346 to -0.356 V (by 3%).", "doubts": ["Some of these results are doubtful; see the notes after them."], "the_film's_bulk": {"lattice": "stress-free", "atoms_in_its_cell": 10, "that_cell's_r²SCAN+rVV10_edges_A": [5.64, 5.64, 4.257], "angles_deg": [90.0, 90.0, 90.0], "gaps_eV": {"r²SCAN+rVV10": 2.8, "PBEsol": 2.39, "LDA": 2.34, "RPBE": 2.49, "TASK": 3.41, "HSE06": 3.51}, "the_polar_phase's_r²SCAN+rVV10_polarisation_across_the_film_uC_per_cm2": 84.5, "its_PBEsol_optical_permittivity": 6.25}, "the_electrodes": {"crystal": "fcc Ag", "face": "Ag(001)", "r²SCAN+rVV10_bulk_a_b_c_A": [4.084, 4.084, 4.084], "principal_strains_to_fit_the_film_percent": [-2.4, -2.4], "atomic_planes": 5, "atoms_in_its_first_plane": {"Ag": 4}}, "on_switching": {"about": "The downward state is the upward one inverted. Each electrode keeps one registry in both polarities, but its bonding can change. Symmetry holds its faces, which may be at a saddle point. The effective screening length is ε₀ times the barrier's change over the displacement field's, and is negative where that bonding outweighs the imperfect screening.", "either_electrode": {"electron_barrier_with_the_polarisation_pointing_away_less_towards_it_eV": {"r²SCAN+rVV10": 0.31, "PBEsol": 0.35, "LDA": 0.36, "RPBE": 0.36, "TASK": 0.37, "the_methods_agree_in_sign": "yes", "PBEsol_on_a_finer_k-mesh": 0.36}, "r²SCAN+rVV10_effective_screening_length_A": 0.017}}, "polarised_upwards": {"outcome": "It stays polar, with 98% of the bulk's polarisation across its middle.", "between_the_outermost_cation_planes_A": 33.95, "barriers_at_the_bottom_and_top_eV": {"HSE06's edges on r²SCAN+rVV10's line-up": {"for_electrons": [1.77, 1.46], "for_holes": [1.74, 2.05]}, "r²SCAN+rVV10": {"for_electrons": [1.47, 1.16], "for_holes": [1.33, 1.64]}, "PBEsol": {"for_electrons": [1.33, 0.98], "for_holes": [1.06, 1.41]}, "LDA": {"for_electrons": [1.28, 0.92], "for_holes": [1.05, 1.41]}, "RPBE": {"for_electrons": [1.35, 0.99], "for_holes": [1.13, 1.49]}, "TASK": {"for_electrons": [1.67, 1.3], "for_holes": [1.73, 2.1]}, "PBEsol_on_a_finer_k-mesh": {"for_electrons": [1.35, 1.0], "for_holes": [1.04, 1.39]}}, "upward_field_in_the_film_MV_per_cm": {"r²SCAN+rVV10": -0.9, "PBEsol": -1.0, "LDA": -1.1, "RPBE": -1.1, "TASK": -1.1}, "r²SCAN+rVV10_in_the_middle": {"upward_polarisation_of_its_structure_at_no_field_uC_per_cm2": 82.6, "upward_displacement_field_uC_per_cm2": 82.1, "strain_across_the_film_percent": -0.1}, "r²SCAN+rVV10_cation_planes_from_the_bottom": {"height_A": [0.0, 1.87, 4.21, 6.11, 8.45, 10.36, 12.7, 14.61, 16.95, 18.86, 21.2, 23.11, 25.46, 27.37, 29.71, 31.63, 33.95], "cations'_offset_above_their_layer's_anions_A": [0.78, 0.34, 0.46, 0.34, 0.47, 0.35, 0.47, 0.35, 0.47, 0.35, 0.47, 0.35, 0.47, 0.35, 0.47, 0.36, 0.43], "that_offset_in_the_bulk_A": [0.48, 0.36, 0.48, 0.36, 0.48, 0.36, 0.48, 0.36, 0.48, 0.36, 0.48, 0.36, 0.48, 0.36, 0.48, 0.36, 0.48], "states_at_the_Fermi_level_per_eV_and_cation": [0.022, 0.0048, 0.00039, 0.00018, 1.8e-05, 9e-06, 1.1e-06, 6e-07, 4.6e-07, 1.2e-06, 5e-06, 2.6e-05, 0.0001, 0.00087, 0.0036, 0.021, 0.16], "cations'_mean_Bader_charge_e": [1.3, 2.44, 1.4, 2.46, 1.4, 2.46, 1.4, 2.46, 1.4, 2.46, 1.4, 2.46, 1.4, 2.46, 1.4, 2.45, 0.96]}, "r²SCAN+rVV10_interfaces": {"bottom": {"outermost_cations_to_the_electrode's_first_plane_A": 2.51, "that_plane's_buckling_A": 0.0, "outermost_non-metals'_heights_beyond_those_cations_A": {"O": [0.43, 1.14]}, "contacts_from_the_film_to_the_electrode": [{"pair": "O–Ag", "per_nm2": 12.6, "shortest_and_mean_A": [2.43, 2.43]}, {"pair": "Pb–Ag", "per_nm2": 25.2, "shortest_and_mean_A": [3.21, 3.21]}], "this_face_has_reacted": "The electrode took 1 of the film's O in each cell, against 2 of its cations in a plane.", "Bader_charge_of_the_electrode's_nearer_half_e_per_nm2": 2.48, "outermost_non-metals'_mean_Bader_charges_e": {"O": -1.17}, "search": "PET-MAD relaxed 8 structures, and DFT tried 2. In J/m² over the chosen one, as the mean of both polarities, they had 0.00, 0.05 in r²SCAN+rVV10, roughly, and 0.00, 0.08 on PET-MAD."}, "top": {"outermost_cations_to_the_electrode's_first_plane_A": 2.42, "that_plane's_buckling_A": 0.0, "outermost_non-metals'_heights_beyond_those_cations_A": {"O": [-0.53, -0.34]}, "contacts_from_the_film_to_the_electrode": [{"pair": "Pb–Ag", "per_nm2": 25.2, "shortest_and_mean_A": [3.13, 3.13]}], "Bader_charge_of_the_electrode's_nearer_half_e_per_nm2": -0.89, "outermost_non-metals'_mean_Bader_charges_e": {"O": -1.2}, "search": "PET-MAD relaxed 8 structures, and DFT tried 2. In J/m² over the chosen one, as the mean of both polarities, they had 0.00, 0.05 in r²SCAN+rVV10, roughly, and 0.00, 0.08 on PET-MAD."}}, "r²SCAN+rVV10_structure": {"formula": "O50Pb18Ti8Zr8Ag20", "cell_A": [[5.64, 0.0, 0.0], [0.0, 5.64, 0.0], [2.82, 2.82, 47.238]], "only_these_atoms_are_printed": "those from 0.7 Å inside the outermost cations' planes to 3.7 Å outside", "atoms_x_y_z_A": "Ag 4.23 4.23 -2.51; Ag 1.41 4.23 -2.51; Ag 4.23 1.41 -2.51; Ag 1.41 1.41 -2.51; O 0.00 2.82 -1.14; O 2.82 0.00 -0.43; Pb 0.00 0.00 0.00; Pb 2.82 2.82 0.00; O 0.00 2.82 33.42; O 2.82 0.00 33.60; Pb 0.00 0.00 33.95; Pb 2.82 2.82 33.95; Ag 1.41 1.41 36.36; Ag 4.23 1.41 36.36; Ag 1.41 4.23 36.36; Ag 4.23 4.23 36.36"}}, "notes_on_the_results": {"doubts": ["In this stack, the bottom face reacted in the search and isn't abrupt, as the electrode took 1 of the film's O in each cell, against 2 of its cations in a plane."]}, "run_times": ["r²SCAN+rVV10 relaxation of the film's bulk crystal in VASP (10 atoms): 1,257 s on 32 vCPUs (AMD EPYC).", "r²SCAN+rVV10, PBEsol, LDA, RPBE, TASK band edges of the film's bulk crystal in VASP (10 atoms): 85 s on 32 vCPUs (Intel Xeon).", "r²SCAN+rVV10, HSE06 band edges of the film's bulk crystal in VASP (10 atoms): 693 s on 32 vCPUs (Intel Xeon).", "r²SCAN+rVV10 Berry phases and PBEsol optical permittivity of the film's bulk crystal in VASP (10 atoms): 936 s on 32 vCPUs (AMD EPYC).", "r²SCAN+rVV10 relaxation of an electrode's bulk crystal in VASP (4 atoms): 285 s on 16 vCPUs (AMD EPYC).", "search for an interface's structure with the learned potential PET-MAD, 2 runs (54 atoms): 41 to 44 s each on 8 vCPUs (AMD EPYC).", "first relaxation of a capacitor with the learned potential PET-MAD, 3 runs (64 to 104 atoms): 14 to 20 s each on 8 vCPUs (AMD EPYC, Intel Xeon).", "r²SCAN+rVV10 relaxation of a capacitor in VASP, with steps from PET-MAD, 4 runs (64 to 104 atoms): 1,203 to 4,247 s each on 32 vCPUs (AMD EPYC).", "r²SCAN+rVV10 single point of a capacitor in VASP, with Bader charges by critic2 (104 atoms): 845 s on 32 vCPUs (AMD EPYC).", "PBEsol, LDA, RPBE single points of a capacitor in VASP (104 atoms): 1,406 s on 32 vCPUs (AMD EPYC).", "PBEsol single point of a capacitor in VASP (104 atoms): 840 s on 32 vCPUs (AMD EPYC).", "r²SCAN+rVV10 single point of a capacitor with spin in VASP (104 atoms): 2,231 s on 32 vCPUs (AMD EPYC).", "TASK single point of a capacitor in VASP (104 atoms): 1,347 s on 32 vCPUs (AMD EPYC).", "r²SCAN+rVV10 band edges and Berry phase of a crystal that repeats the film's middle in VASP (10 atoms): 117 s on 32 vCPUs (AMD EPYC)."]}